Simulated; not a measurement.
{"formula": "KHF2", "space_group": "I4/mcm", "property": "relaxed structure and ground state", "method": {"name": "rev-vdW-DF2", "program": "VASP 6.6.1", "in_general": "The crystal is relaxed with density functional theory in VASP, a plane-wave PAW code, using rev-vdW-DF2, a nonlocal van der Waals functional, with spin. DFT starts from a learned potential's guess (PET-MAD or PET-OMat) where that lies near the starting structure, and from the starting structure too where the guess goes far. A few collinear magnetic orders are tried wherever a moment survives, and the relaxation keeps the starting symmetry unless such an order lowers it. All this is at 0 K, for perfectly ordered crystals, without zero-point energy, spin–orbit coupling or a Hubbard U. VASP gives the energies, forces and stresses, and our own optimiser moves the atoms and the cell, with the stress corrected for the finite cutoff."}, "structure": {"cell": {"a": 5.656, "c": 6.754}, "sites": [["K", "4a", 0, 0, 0.25], ["H", "4d", 0, 0.5, 0], ["F", "8h", 0.1439, 0.6439, 0]], "relaxed_in": "rev-vdW-DF2", "starting_structure": "a measured one from the Crystallography Open Database", "before_relaxation": {"space_group": "I4/mcm", "cell": {"a": 5.67, "c": 6.81}, "sites": [["K", "4a", 0, 0, 0.25], ["H", "4d", 0, 0.5, 0], ["F", "8h", 0.1408, 0.6408, 0]]}}, "values": {"volume_Å3_per_atom": 13.5, "density_g_per_cm3": 2.4, "formation_energy_eV_per_atom": -2.357, "band_gap_eV": 7.02, "least_direct_gap_eV": 7.08, "magnetic_order": "none"}, "measured": ["Measured at an unlisted temperature: a = 5.670 Å and c = 6.810 Å (Peterson and Levy, The Journal of Chemical Physics, 1952; COD 1009029). The relaxed volume is 1.3% smaller. In the measured cell, the relaxed fractional coordinates put every atom within 0.03 Å of its measured place."], "notes_on_the_results": {"notes": ["Relaxed KHF₂: space group I4/mcm, 8 atoms in the primitive cell, 13.50 Å³ per atom, 2.40 g/cm³", "Neighbours: K has 8 F at 2.75 Å [KF₈ square antiprism]. H has 2 F at 1.15 Å (180° apart). F has 1 H at 1.15 Å and 4 K at 2.75 Å. The shortest K–K distance is 3.38 Å.", "Formation energy: −2.357 eV per atom, from bcc K (space group Im-3m), H₂ molecules and F₂ molecules.", "Magnetism: no moments survive from a start with parallel spins.", "Band gap (rev-vdW-DF2): 7.02 eV, indirect, from the zone-boundary point k = (0, 0, 1) to Γ. The least direct gap is 7.08 eV, at Γ. Here k is in the reciprocal axes of the conventional cell."]}, "run_times": {"this_calculation": ["VASP, rev-vdW-DF2 single point, 2 runs (8 atoms): 35 s (75 k-points, spin-polarised, light settings) and 38 s (192 k-points) on 16 vCPUs (Intel Xeon).", "The learned potential PET-OMat, finite-difference Hessian to precondition DFT's relaxation (8 atoms): 14 s on 4 vCPUs (AMD EPYC).", "VASP, rev-vdW-DF2 relaxation (8 atoms, 75 k-points, 3 steps): 59 s on 16 vCPUs (AMD EPYC).", "VASP, rev-vdW-DF2 single point with band energies (8 atoms, 5×5×5 k-mesh, bands at 65 k-points): 48 s on 16 vCPUs (AMD EPYC).", "Together these used 49 vCPU-minutes."]}}